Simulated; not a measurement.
{"property": "capture of carriers at a defect's level", "host": "β-Si₃N₄", "formula": "Si3N4", "space_group": "P6_3/m", "defect": "C on a site of N", "symbol": "C_N", "level": "(0/-1)", "method": "Every value is calculated by DFT, and not measured, in our plane-wave PAW DFT code. Each is under its method's name: the screened hybrid HSE06; DD-r²SCAN, which is r²SCAN with a share of 1/ε∞ = 0.248 of unscreened exact exchange; the middle-range hybrid HISS; or plain r²SCAN, whose gap is too narrow. The cell has 168 sites, on r²SCAN's lattice, with one mean-value k-point and smooth cutoffs centred on 480 eV (HSE06 and HISS) and 510 eV (DD-r²SCAN and r²SCAN). Each charge's start came from a search of many sites, shapes and spins in r²SCAN and HSE06, on an earlier build. HSE06 relaxed those starts. To find two states that a downhill path joins, one charge's structure is then given the other charge and relaxed. Each method relaxed both states at those spins, and followed each along the line through the minima, with closed shells kept unpolarised. Lower electronic states were searched for at both minima's structures, and not at the other points. The points take a looser SCF tolerance than the default, which moved a test's energy by under 0.2 meV. Where the carrier leaves its orbital on the defect, the difference of the two curves is extended as a straight line. Levels have Kumagai and Oba's correction (Phys. Rev. B 89, 195205), and count from that method's own band edges. The ions beyond the cell are added, as a second vibration that a point charge displaces, to the relaxation energies, Huang–Rhys factors, light, barriers and cross-sections. Cross-sections follow Alkauskas, Yan and Van de Walle (Phys. Rev. B 90, 075202), on each method's anharmonic curves. All take HSE06's electron–phonon coupling with the bands within 26 meV of the edge, uncorrected for the cell's charge, and a point charge's Sommerfeld factor at HSE06's harmonic mean mass. That analysis is by our own code. There is no spin–orbit coupling, dispersion term, vibrational entropy or narrowing of the gap by vibrations.", "lab_check": {"result": "This kind missed most of the marks that were set before it was compared with measurements. Only its levels passed. The figures are HSE06's, mostly for Si, Ge and GaN, and no gate oxide or silicon nitride was checked.", "levels": "Passed in HSE06 and DD-r²SCAN, and missed in the other two. 55 of 57 were found, and missed by 0.13 eV on average (10% of the gap), and by up to 0.67. DD-r²SCAN's missed by 0.13, HISS's by 0.18 and r²SCAN's by 0.28. Differences within a host missed by 0.14 eV, which is 90% of their mean size, though those over 0.2 eV had the right sign in 93% of pairs. The only three in oxides (Ga₂O₃ and ZnO) were all about 0.4 eV too shallow (34 to 71% of their depth). HSE06's gaps of GaN and AlN are 8% too narrow, and the other hybrids' 5 to 16% too wide. Oxides' gaps may be further off.", "relaxation_energies": "Missed. 20 were too large by 0.17 eV on average (53% of the measured mean), as an offset and not a factor, and the other hybrids' were larger still. In GaN about 0.07 eV of that comes from how the measured ones are defined. Changes within a host were good to 28%, and those over 0.1 eV had the right sign in 96% of pairs. Ten phonon energies were 37% too low, largely as they leave out the ions beyond the cell.", "light": "Missed. All 16 energies were too low, by 0.45 eV on average (17%; DD-r²SCAN's missed by 12% and HISS's by 11%) and by up to 1.3 in ZnO, though changes over 0.2 eV within a host all had the right sign. Ten widths in GaN were within 11% on average, but their order was unreliable.", "cross_sections": "Missed badly. 30 of 44 got a value. The 16 that release under three times their relaxation energy were off by a median factor of 10, and by up to 10⁵. The other 14 were off by a median factor of about 6,000, and by up to 10¹⁰ or more, nearly all too low, as were all 7 at attractive centres.", "barriers": "Missed. The cross-sections' own had a value for only 11, which missed by 0.02 eV on average, or as much as their size. Of the 16 classical barriers on the curves, 8 were under 0.1 eV, and the rest were 0.12 to 2.3 eV. So a high barrier or a small cross-section here doesn't show that the real capture is slow."}, "known_error": "A random sample, of 69 levels of 25 defects, was repeated in HSE06 in a cell about twice as large, at one k-point. In gaps over 2 eV the levels moved by 0.3% of the gap on average, the relaxation energies by 1.5% of their mean and the barriers by 5% of theirs. In narrower gaps those were 1.3%, 7% and 27%, the last mostly in a few cases. Cross-sections typically moved under twofold, but at worst by over 10⁵ (in Ge). By the later, fuller set of those repeats, about one in nine distances between the minima, and one in seven Huang–Rhys factors, moved by 10% or more. Searching 26 crossings in all coordinates changed their barriers by about 20% of their mean, and lowered 5 by over 0.1 eV. In a small cell, VASP's HSE06 repeated 172 sums of the two relaxation energies to 0.3% of their mean in the wider gaps, and to 0.5% in the narrower. In one more it ended in another electronic state, and was 55% higher. A barrier that rests on an extended curve is rough. Searching 61 defects again, with three times the random moves, found a lower state at 7 of their 183 stable charges (4%).", "definitions": "Q is the mass-weighted distance along the straight line from the higher charge's minimum (x = 0) to the lower's (x = 1). A charge's relaxation energy is its energy at the other's structure above its own minimum. Its phonon energy is from the cell's curvature along Q about that minimum, and its Huang–Rhys factor counts the phonons in its relaxation. A barrier on the curves is the least classical energy at which the two states meet, with the carrier at its band's edge. Tunnelling or a crossing off the line can make a real activation energy far lower, and a repulsive centre's field adds to it. Marcus's is (released − λ)²/4λ, for the mean relaxation energy λ, where the two are within twofold. A capture is inverted if it releases more than the final charge's relaxation energy. Light's energies are vertical ones, between the level and that band's edge. They're given where they lie in the gap and both charges keep the carrier on the defect, and don't show that it glows. A width is at half height, for a Gaussian. It takes one vibration along the line for all those in the cell, and so is narrower than they would give wherever soft and stiff ones both take part. A cross-section is for direct capture by many phonons alone, into one final structure, and is the coefficient over √(3kT/m), with the density-of-states mass. It leaves out capture through excited or hydrogen-like states, other vibrations, Auger capture and light, so a real one can be far larger. The carrier is taken to be in its band, though many oxides trap holes by themselves. A host's atom between the sites, with an empty site beside it, has sometimes just swung aside by about 1 Å, with its bonds whole. A small v is a vacancy.", "notes_with_values_in_HSE06_unless_they_name_another_method": ["Some of these results are doubtful; see the notes after them."], "band_gap_eV": {"HSE06": 5.77, "DD-r²SCAN": 6.95, "HISS": 6.62, "r²SCAN": 4.99}, "level_above_valence_band_eV": {"HSE06": 2.47, "DD-r²SCAN": 3.13, "HISS": 3.07, "r²SCAN": 1.93}, "distance_between_the_minima_u½Å": {"HSE06": 0.97, "DD-r²SCAN": 0.97, "HISS": 0.97, "r²SCAN": 0.96}, "longest_move_of_an_atom_Å": {"HSE06": 0.1, "DD-r²SCAN": 0.1, "HISS": 0.1, "r²SCAN": 0.1}, "part_of_each_relaxation_energy_from_ions_beyond_the_cell_eV": 0.21, "states": [{"charge": 0, "net_spin_μB": 1, "structure_in_HSE06": "One C lies on a 3-fold site of N, with 3 Si at 1.81 Å.", "relaxation_energy_eV": {"HSE06": 0.83, "DD-r²SCAN": 0.87, "HISS": 0.89, "r²SCAN": 0.79}, "phonon_energy_meV": {"HSE06": 73, "DD-r²SCAN": 75, "HISS": 77, "r²SCAN": 72}, "Huang_Rhys_factor": {"HSE06": 10.0, "DD-r²SCAN": 10.0, "HISS": 11.0, "r²SCAN": 9.7}}, {"charge": -1, "net_spin_μB": 0, "structure_in_HSE06": "One C lies on a 3-fold site of N, with 3 Si at 1.74 Å.", "relaxation_energy_eV": {"HSE06": 0.86, "DD-r²SCAN": 0.9, "HISS": 0.91, "r²SCAN": 0.83}, "phonon_energy_meV": {"HSE06": 78, "DD-r²SCAN": 80, "HISS": 81, "r²SCAN": 77}, "Huang_Rhys_factor": {"HSE06": 10.0, "DD-r²SCAN": 10.0, "HISS": 10.0, "r²SCAN": 9.7}}], "electron_capture": {"reaction": "C_N(0) + e⁻ → C_N(-1)", "centre": "neutral", "energy_released_eV": {"HSE06": 3.3, "DD-r²SCAN": 3.82, "HISS": 3.55, "r²SCAN": 3.06}, "Marcus's_barrier_eV": {"HSE06": 1.8, "DD-r²SCAN": 2.43, "HISS": 1.94, "r²SCAN": 1.56}, "emitted_light_eV": {"HSE06": 2.44, "DD-r²SCAN": 2.92, "HISS": 2.64, "r²SCAN": 2.23}, "its_width_at_0_K_eV": {"HSE06": 0.65, "DD-r²SCAN": 0.67, "HISS": 0.68, "r²SCAN": 0.64}, "absorbed_light_that_frees_the_carrier_eV": {"HSE06": 4.13, "DD-r²SCAN": 4.69, "HISS": 4.45, "r²SCAN": 3.85}, "doubts_on_the_cross_section": "In HSE06 the capture releases over three times its relaxation energy, where one vibration gives far too little, and other routes usually take over. The coupling along the line is very weak, as it is where symmetry forbids it, so other vibrations, or a band just past the edge, may carry the capture.", "direct_multiphonon_cross_section_at_300_K_cm²": {"HSE06": "under 1e-24", "DD-r²SCAN": "under 1e-24", "HISS": "under 1e-24", "r²SCAN": "under 1e-24"}, "in_HSE06": {"coupling_eV_per_u½Å": 0.0002, "coupling_taken_at": "C_N(-1)", "Sommerfeld_factor_at_300_K": 1.0}}, "hole_capture": {"reaction": "C_N(-1) + h⁺ → C_N(0)", "centre": "attractive", "energy_released_eV": {"HSE06": 2.47, "DD-r²SCAN": 3.13, "HISS": 3.07, "r²SCAN": 1.93}, "barrier_rests_on_an_extended_curve_in": "r²SCAN", "Marcus's_barrier_eV": {"HSE06": 0.79, "DD-r²SCAN": 1.43, "HISS": 1.3, "r²SCAN": 0.38}, "emitted_light_eV": {"HSE06": 1.64, "DD-r²SCAN": 2.26, "HISS": 2.18, "r²SCAN": 1.14}, "its_width_at_0_K_eV": {"HSE06": 0.63, "DD-r²SCAN": 0.66, "HISS": 0.67, "r²SCAN": 0.61}, "absorbed_light_that_frees_the_carrier_eV": {"HSE06": 3.32, "DD-r²SCAN": 4.03, "HISS": 3.99, "r²SCAN": 2.76}, "doubts_on_the_cross_section": "An attractive centre often captures much faster through its hydrogen-like states.", "direct_multiphonon_cross_section_at_300_K_cm²": {"HSE06": 1.3e-18, "DD-r²SCAN": 1.3e-21, "HISS": 6.5e-21, "r²SCAN": 1.7e-16}, "its_range_among_the_hybrids_in_decades": 3.0, "in_HSE06": {"coupling_eV_per_u½Å": 0.043, "coupling_taken_at": "C_N(0)", "Sommerfeld_factor_at_300_K": 21.0, "coefficient_at_300_K_cm³_per_s": 1.5e-11, "cross_section_cm²": {"150 K": 1.8e-18, "450 K": 1.8e-18}, "its_activation_energy_near_300_K_eV": 0.0}}, "agreement_between_methods": {"the_level_lies": {"in the gap's lower half": "HSE06, DD-r²SCAN, HISS and r²SCAN"}, "the_lower_barrier_on_the_curves_is": {"the hole's": "HSE06, DD-r²SCAN, HISS and r²SCAN"}, "the_electron's_capture_is": {"inverted": "HSE06, DD-r²SCAN, HISS and r²SCAN"}, "the_hole's_capture_is": {"inverted": "HSE06, DD-r²SCAN, HISS and r²SCAN"}, "range_of_λ_among_the_hybrids_as_percent_of_its_mean": 7}, "atoms_in_HSE06": {"orbital_that_takes_the_carrier": "By Löwdin's projections at x = 0.5 and one k-point, which can make like atoms differ, it has 65% on C1 (mostly p), 5% on N1 (mostly p) and 5% on N2 (mostly p), and 0% on the half of the atoms that is furthest from the defect.", "bonds_and_near_distances_that_change_most_Å_from_0_to_-1": ["Si3–C1 1.811 → 1.736", "Si2–C1 1.811 → 1.736", "Si1–C1 1.811 → 1.736", "Si2–N5 1.736 → 1.762", "Si3–N4 1.736 → 1.762", "Si2–N3 1.736 → 1.762"], "columns": "atom | place at x = 0, in Å from the defect's middle | move to x = 1, in Å | moments at x = 0 and 1, in μB | Bader charges likewise", "nearest_atoms": ["C1 | 0.00 0.00 0.00 | 0.00 0.00 0.00 | 0.57 0.00 | -2.29 -2.88", "Si1 | -0.20 -1.80 0.00 | 0.00 0.08 0.00 | 0.06 0.00 | 3.14 3.12", "Si2 | 1.66 0.72 0.00 | -0.07 -0.04 0.00 | 0.06 0.00 | 3.14 3.12", "N1 | 0.00 0.00 2.84 | 0.00 0.00 0.10 | 0.06 0.00 | -2.36 -2.39", "N2 | 0.00 0.00 -2.84 | 0.00 0.00 -0.10 | 0.06 0.00 | -2.36 -2.39"]}, "curves_in_HSE06": {"columns": "x | Q in u½Å | the cell's energy in eV above its own minimum, of C_N(0) | of C_N(-1). Brackets mark a point that the curve leaves out, as one charge's electrons are changing their state there or before it, and a dash one that wasn't obtained.", "points": ["-2.14 | -2.09 | 2.590 | 5.798", "-1.56 | -1.51 | 1.392 | 3.955", "-1.01 | -0.98 | 0.594 | 2.504", "-0.48 | -0.47 | 0.137 | 1.393", "0.00 | 0.00 | 0.000 | 0.651", "0.25 | 0.24 | 0.038 | 0.370", "0.50 | 0.49 | 0.153 | 0.166", "0.75 | 0.73 | 0.346 | 0.042", "1.00 | 0.97 | 0.619 | 0.000", "1.93 | 1.87 | 2.329 | 0.608", "2.39 | 2.33 | (3.548) | 1.409", "2.88 | 2.80 | – | 2.611"]}, "host_crystal": {"primitive_cell_Å": ["0.0000 0.0000 -2.9061", "3.8027 -6.5865 0.0000", "-7.6055 0.0000 0.0000"], "supercell_matrix": [[0, 2, 1], [0, 1, -1], [-4, -1, 0]], "nearest_image_Å": 13.2, "means_over_directions_in_r²SCAN": {"optical_permittivity": 4.02, "static_permittivity": 7.75, "mean_longitudinal_optical_phonon_meV": 130}, "masses_of_one_band_and_valley_in_HSE06": {"electron": {"density_of_states": 0.71, "harmonic_mean": 0.47}, "hole": {"density_of_states": 1.0, "harmonic_mean": 0.96}}}, "notes_on_the_results": {"notes_with_values_in_HSE06_unless_they_name_another_method": ["This C_N(-1) lies 0.42 eV above the lowest that was found at that charge, which lies on site 2 of N's 2 kinds (3 Si at a mean 1.74 Å in the crystal). The level between the two charges' lowest states, which needs a change of site, is at 2.05 eV from the valence band's edge."]}, "run_times": ["HSE06 relaxation and search for lower electronic states in our DFT code, 4 runs (168 atoms): 18 to 23 s each on one H200.", "HSE06 in our DFT code: both charges' relaxations, the points of both curves, and the searches for lower electronic states (168 atoms): 110 s on one H100.", "HSE06 relaxation of the perfect supercell, and band edges in the primitive cell, in our DFT code (168 atoms): 27 s on one H200.", "HSE06 electron–phonon couplings with the band edges in our DFT code (168 atoms): 79 s on one H200.", "DD-r²SCAN in our DFT code: both charges' relaxations, the points of both curves, and the searches for lower electronic states (168 atoms): 193 s on one H200.", "DD-r²SCAN relaxation of the perfect supercell, and band edges in the primitive cell, in our DFT code (168 atoms): 17 s on one H200.", "HISS in our DFT code: both charges' relaxations, the points of both curves, and the searches for lower electronic states (168 atoms): 175 s on one H200.", "HISS relaxation of the perfect supercell, and band edges in the primitive cell, in our DFT code (168 atoms): 37 s on one H200.", "r²SCAN in our DFT code: both charges' relaxations, the points of both curves, and the searches for lower electronic states (168 atoms): 250 s on 32 vCPUs (AMD EPYC).", "r²SCAN relaxation of the perfect supercell, and band edges in the primitive cell, in our DFT code (168 atoms): 12 s on 32 vCPUs (AMD EPYC)."]}